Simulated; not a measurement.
{"formula": "Tl3TiBr6", "space_group": "P2_1/c", "property": "Bader charges", "method": {"name": "r²SCAN+U+rVV10 (U = 1.4 eV on Ti), with Bader's analysis of the density", "program": "our DFT code", "known_error": "In our tests on over 100 crystals, our DFT code's and VASP's mean charges of an element differed by 0.01 e in the median, and by about 0.3 e at most, in perchlorates, where our DFT code's match a calculation with all the electrons."}, "notes": ["A Bader charge is not an oxidation state: in a salt it's usually smaller, and in an alloy it also counts how the atoms share the space.", "Our own script averages the atoms' charges, and gives any maximum of the density on a bond between two like atoms of a non-metal or metalloid to those atoms.", "The values leave out spin–orbit coupling.", "The remaining notes are on the crystal's structure and ground state.", "In our tests on five chlorides and bromides, the gap in r²SCAN with a U was up to 1.5 eV too narrow.", "r²SCAN+U+rVV10 can choose the wrong magnetic order, or give one to a crystal that really has none.", "A U can give moments to a compound with one d electron that really has none, as it does the metal SrVO₃, and VO₂, whose ions really pair."], "caution": "The crystal's structure or ground state is in some doubt; see the notes after the results.", "values": {"mean_charges_e": {"Tl": 0.7, "Ti": 1.81, "Br": -0.65}, "mean_basin_volumes_Å3": {"Tl": 31.2, "Ti": 10.5, "Br": 36.2}}, "structure": {"cell": {"a": 7.174, "b": 8.412, "c": 12.307, "beta": 119.85}, "sites": [["Tl", "2a", 0, 0, 0], ["Tl", "4e", 0.1941, 0.0953, 0.747], ["Ti", "2d", 0.5, 0, 0.5], ["Br", "4e", 0.1512, 0.1516, 0.459], ["Br", "4e", 0.2974, 0.7318, 0.4337], ["Br", "4e", 0.4115, 0.0559, 0.2713]], "relaxed_in": "r²SCAN+U+rVV10 (U = 1.4 eV on Ti)", "starting_structure": "a calculated one from the Alexandria database"}, "ground_state": {"method": "r²SCAN+U+rVV10", "program": "our DFT code", "energy_above_hull_meV_per_atom": 5, "magnetic_order": "ferromagnetic", "kind_of_order_is_decided_in_this_method": false}, "notes_on_the_results": {"notes": ["The remaining notes are on the crystal's structure and ground state.", "The magnetic order is undecided, since the lowest states are too close to rank with confidence. The spins lie 7.2 Å or more apart and hardly couple, so they would be paramagnetic at all but the lowest temperatures.", "The gap depends on the order: in r²SCAN+U+rVV10 and on the same k-points, another state, with opposed spins and no net moment, has a gap that is 0.09 eV wider."]}, "run_times": {"this_property": ["Our DFT code, r²SCAN+U+rVV10 single point with Bader charges (20 atoms, 72 k-points, spin-polarised): 2.0 min on 16 vCPUs (Intel Xeon)."]}}